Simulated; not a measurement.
{"formula": "LaNiRhP2", "space_group": "P4/nmm", "property": "electric field gradients and quadrupole couplings", "method": {"name": "r²SCAN", "program": "our DFT code", "known_error": "In our tests on 74 crystals, 83 quadrupole couplings of various elements lay typically 10% from the measured ones, and within 25% four times in five, though small ones can be far off."}, "notes": ["The gradients are for atoms at rest. Vzz is the tensor's principal value of largest size. A coupling is the size of eQVzz/h, for the isotope's tabulated quadrupole moment Q (Stone, IAEA, INDC(NDS)-0833, 2021). A site's number counts its element's sites in the structure's order.", "The gradient at Ni is less sure than the known error says. In our repeats of gradients over 0.3 × 10²¹ V/m² that passed our other checks, our DFT code's and VASP's sizes differed by over a quarter at 17 of 48 sites of Ni and 12 of 44 of Ir, against 4% of all others."], "caution": "Some of these results are doubtful; see the notes after them.", "values": {"sites": {"La": {"Vzz_1e21_V_per_m2": -2.37, "asymmetry": 0.0, "Vzz_axis": "along c (towards a neighbouring Ni)", "isotope": "139La", "quadrupole_coupling_size_MHz": 11.8, "highest_NQR_line_MHz": 2.53}, "Ni": {"Vzz_1e21_V_per_m2": 0.28, "asymmetry": 0.0, "isotope": "61Ni", "quadrupole_coupling_size_MHz": 1.09, "highest_NQR_line_MHz": 0.545}, "Rh": {"Vzz_1e21_V_per_m2": -3.83, "asymmetry": 0.0}, "P1": {"Vzz_1e21_V_per_m2": -5.28, "asymmetry": 0.0}, "P2": {"Vzz_1e21_V_per_m2": -0.37, "asymmetry": 0.0}}}, "structure": {"origin_choice": 2, "cell": {"a": 4.113, "c": 9.481}, "sites": [["La", "2c", 0.25, 0.25, 0.2617], ["Ni", "2c", 0.25, 0.25, 0.6083], ["Rh", "2a", 0.75, 0.25, 0], ["P", "2b", 0.75, 0.25, 0.5], ["P", "2c", 0.25, 0.25, 0.8585]], "relaxed_in": "r²SCAN", "starting_structure": "a calculated one from the Open Quantum Materials Database"}, "ground_state": {"method": "r²SCAN", "program": "our DFT code", "energy_above_hull_meV_per_atom": 5, "magnetic_order": "none"}, "notes_on_the_results": {"notes": ["At Ni, Rh, P1 and P2, a coarser mesh of k-points may change the gradient by up to a quarter, or by 0.04 × 10²¹ V/m² where it is small."]}, "run_times": {"this_property": ["Our DFT code, r²SCAN single point with electric field gradients (10 atoms, 2,352 k-points): 18 s on 16 vCPUs (AMD EPYC).", "Our DFT code, r²SCAN single point with electric field gradients (10 atoms, 1,152 k-points): 38 s on 4 vCPUs (AMD EPYC).", "Together these used 7.3 vCPU-minutes."]}}